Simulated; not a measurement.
{"formula": "Ba2IrGa", "space_group": "R3m", "property": "Bader charges", "method": {"name": "r²SCAN+rVV10, with Bader's analysis of the density", "program": "our DFT code", "known_error": "In our tests on over 100 crystals, our DFT code's and VASP's mean charges of an element differed by 0.01 e in the median, and by about 0.3 e at most, in perchlorates, where our DFT code's match a calculation with all the electrons."}, "notes": ["Sites are numbered by element in the order of the structure's list, and are given only where an element's atoms differ by 0.05 e or more.", "A Bader charge is not an oxidation state: in a salt it's usually smaller, and in an alloy it also counts how the atoms share the space.", "Our own script averages the atoms' charges, and gives any maximum of the density on a bond between two like atoms of a non-metal or metalloid to those atoms.", "Electrons between the atoms, as in an electride, count as an atom's unless the density has a maximum there.", "The values leave out spin–orbit coupling."], "caution": "The crystal's structure or ground state is in some doubt; see the notes after the results.", "structure": {"cell": {"a": 4.382, "c": 26.139}, "sites": [["Ba", "3a", 0, 0, 0], ["Ba", "3a", 0, 0, 0.1659], ["Ir", "3a", 0, 0, 0.4161], ["Ga", "3a", 0, 0, 0.7497]], "relaxed_in": "r²SCAN+rVV10", "starting_structure": "a calculated one from the Open Quantum Materials Database"}, "values": {"mean_charges_e": {"Ba": 0.82, "Ir": -1.62, "Ga": -0.02}, "charges_of_unlike_sites_e": {"Ba1": 0.76, "Ba2": 0.88}, "mean_basin_volumes_Å3": {"Ba": 46.2, "Ir": 32.3, "Ga": 20.1}}, "ground_state": {"method": "r²SCAN+rVV10", "program": "our DFT code", "energy_above_hull_meV_per_atom": 0, "magnetic_order": "ferromagnetic", "kind_of_order_is_decided_in_this_method": false}, "notes_on_the_results": {"notes": ["The remaining notes are on the crystal's structure and ground state.", "The magnetic order is undecided, since no order with opposed spins was tried. DFT often gives a metal weak moments that the real one lacks, so this one's may not be real.", "The moments vanish in a run with spin–orbit coupling, so the magnetic order that is given may exist only without it."]}, "run_times": {"this_property": ["Our DFT code, r²SCAN+rVV10 single point with Bader charges (4 atoms, 1,728 k-points, spin-polarised): 64 s on 16 vCPUs (AMD EPYC)."]}}